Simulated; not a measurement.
{"formula": "Cs2RbHg2Br7", "space_group": "I4/mmm", "property": "effective masses", "method": {"name": "r²SCAN+rVV10 without spin–orbit coupling or phonons, as the bare bands' conductivity masses, averaged over each edge's carriers at 300 K", "program": "The DFT code and BoltzTraP2 26.3.1"}, "notes": ["A carrier's mass is the harmonic mean over directions.", "The distance to the next band is the least at one k-point, among the states within 0.1 eV of the edge.", "Spin–orbit coupling on its heavy atoms can change the masses markedly.", "Values are capped at 50 mₑ. A heavier mass is only rough, and the interpolation's noise can make it far too light.", "Coordinates of k are in the reciprocal axes of the conventional cell."], "caution": "Some of these results are doubtful; see the notes after them.", "values": {"electron_mass_mₑ": 0.34, "electron_masses_by_direction_mₑ": {"in the ab plane": 0.25, "along c": 1.1}, "electron_density_of_states_mass_mₑ": 0.37, "effective_density_of_conduction_states_at_300_K_per_cm3": 5.6e+18, "conduction_bottom_at": "Γ", "distance_to_the_next_conduction_band_eV": 1.72, "hole_mass_mₑ": 0.96, "hole_masses_by_direction_mₑ": {"in the ab plane": 0.64, "along c": "over 50"}, "hole_density_of_states_mass_mₑ": 3.0, "effective_density_of_valence_states_at_300_K_per_cm3": 1.3e+20, "valence_top_at": "zone-boundary point k = (0.5, 0.5, 0)", "distance_to_the_next_valence_band_eV": 0.0}, "structure": {"cell": {"a": 5.552, "c": 28.228}, "sites": [["Cs", "4e", 0, 0, 0.1769], ["Rb", "2a", 0, 0, 0], ["Hg", "4e", 0, 0, 0.4001], ["Br", "2b", 0, 0, 0.5], ["Br", "4e", 0, 0, 0.3037], ["Br", "8g", 0, 0.5, 0.0906]], "relaxed_in": "r²SCAN+rVV10", "starting_structure": "a calculated one from the Alexandria database"}, "ground_state": {"method": "r²SCAN+rVV10", "program": "dft", "energy_above_hull_meV_per_atom": 22, "magnetic_order": "none"}, "notes_on_the_results": {"notes": ["Holes, whose edge lies at the zone-boundary point k = (0.5, 0.5, 0): 0.64 mₑ in the ab plane and 82 along c, with a harmonic mean of 0.96. Their density-of-states mass, with all bands and valleys, is 3.01 mₑ. At the edge's own wavevector, the next band lies 0.01 eV lower. Among the states within 0.1 eV of the edge, that vertical distance falls to zero.", "The gap of these bands, 0.28 eV, is well under HSE06's with spin–orbit coupling, 0.70, so a light band's mass is probably too light.", "The remaining notes are on the crystal's structure and ground state.", "In r²SCAN+rVV10, a gap as narrow as this crystal's is often half the real one, or less."], "on_the_method": {"known_error": "These bands' gap is far from HSE06's, which our tests don't cover, and a light band's mass can then be off by a factor of two or more."}}, "run_times": {"this_property": ["r²SCAN+rVV10 single point with band energies, 6 runs (12 atoms, 64 k-points): from 4 s (bands at 21 k-points) to 67 s (bands at 320 k-points) on 16 vCPUs, summing to 3.9 min.", "r²SCAN+rVV10 single point with band energies (12 atoms, 64 k-points, bands at 1 k-point): 24 s on 4 vCPUs (Intel Xeon).", "BoltzTraP2, band interpolation and Boltzmann transport (12 atoms, 4 bands, 598 irreducible k-points): 7 s on 4 vCPUs (Intel Xeon).", "Together these used 64 vCPU-minutes."]}}